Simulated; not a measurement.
{"material": "Ti₅Si₃ on InGaAs₂(110)", "family": "semiconductors under one contact", "design": {"semiconductor": "InGaAs2", "face": "(110)", "contact": "Ti5Si3"}, "name": "Ti₅Si₃ on InGaAs₂(110)", "semiconductor": "InGaAs2", "semiconductor_face": "(110)", "contact": "Ti5Si3", "contact_structure": "Mn₅Si₃ type", "contact_space_group": "P6_3/mcm", "spin": "none, so any magnetic order is left out", "terminating_element": null, "segregated_element": null, "method": "Periodic cells of alternating semiconductor and contact, each with two interfaces and its own orientation of the contact, which takes the strain. The learned potential PET-MAD chose each cell's endings and arrangement. Our DFT code then relaxed all but the semiconductor's middle in r²SCAN (PAW, 480 eV). A barrier joins r²SCAN's Fermi level to the bulk's HSE06 band edges through the electrostatic potential in that middle, with spin–orbit coupling in the valence edge. It and the interface energy are means of the cell's two interfaces. The interface energy is against the bulk semiconductor and the strained contact, whose strain energy is the learned potential's, at the chemical potentials given, which are in the middle of any range that is left free, and against the pure element for any added atoms. That with no reservoir has each cell at the potentials that favour it least, of those that the two crystals allow with the difference between the two mixed elements held as given. A relaxation has settled once its forces are under 0.12 eV/Å and the next step promises under 0.03 eV, or once they are under 0.35 eV/Å and two steps have gained under 0.03 eV.", "check_against_measurements": {"summary": "The calculated electron barriers were compared with 84 published values, for cleanly laid metals and a few silicides on 16 semiconductors, and their difference between two semiconductors under one contact was 0.42 eV off (root mean square), or 0.38 eV without two partly finished cases. Diamond, SiC, GaN and ZnO were then set aside, as their barriers had been 0.6 to 1.2 eV off in separate checks of changing the contact, and on the other eleven it was 0.30 eV off, against 0.58 eV for predicting none, with barriers that were 0.16 eV too low on average, and nearly 0.4 eV on ZnS, ZnTe and CdTe. The difference between two contacts on one III–V crystal was worse than predicting none, and so was that between two nitrides or other such compounds on Si or Ge. On Ge, counting a later comparison, six of the seven contacts that were calculated under 0.35 eV measure 0.49 to 0.60. The ordered alloys, InAs, GaSb, AlSb, AlP, BP, BAs, BeTe, CdSe, the polar faces of CdS, compound contacts on any of these but Si and Ge, hole barriers, interface energies and the effect of changing the face are unchecked.", "properties": {"electron barrier": {"bar": "missed, with an error in a change of 0.42 eV, against a bar of 0.40 and 1.50 for predicting no change, once two partly finished cases are counted", "least_change_taken_as_resolved": "0.45 eV"}}, "failed": {"a barrier's change between two contacts on one III–V crystal": "an error in a change of 0.22 eV, against a bar of 0.40 and 0.17 for predicting no change", "a barrier's change between two nitrides or other such compounds on Si or Ge": "an error in a change of 0.36 eV, against a bar of 0.40 and 0.26 for predicting no change"}}, "notes": ["arsenic's chemical potential is against its layers as r²SCAN relaxed them, which lie much further apart than in grey arsenic", "every interface is clean and at 0 K; the search lets the outer 3 to 4 Å of each crystal mix, which for a reactive metal can take up most or all of the contact, as that may be only 11 Å thick", "the search is short and can miss the lowest arrangement, and the barriers have no image lowering or band bending", "the k-mesh is shifted to leave out the zone's centre, so states at a band's very edge aren't sampled; a negative barrier means that the Fermi level lies in the band, and its size is rough", "VASP supplied the band edges' small steps from the k-mesh to the true extrema, and the spin–orbit shift", "the two mixed elements' chemical potentials differ as the energies of formation of InAs and GaAs do, or as nearly as the contact allows", "InGaAs₂ is an ordered crystal, which stands for the alloy with equal parts"], "caution": "Some of these results are doubtful; see the notes after them.", "electron_barrier_eV": -0.38, "hole_barrier_eV": 0.89, "hse06_band_gap_eV": 0.52, "interface_energy_J_per_m2": 0.7, "interface_energy_with_no_reservoir_J_per_m2": 1.57, "values_are": "means over the cells", "cells_without_a_result": 0, "barrier_standard_error_eV": 0.14, "barrier_standard_error_is": "from the 0.14 eV by which such a contact's cells usually scatter", "chemical_potentials_against_the_elements_eV": {"In": -0.36, "Ga": -0.49, "As": -0.36, "Ti": -0.65, "Si": -1.08}, "cells": [{"contact_face": "(10-10)", "contact_strains_percent": [-0.1, -2.9], "area_angstrom2": 73.8, "formula": "As42Ga18In18Si24Ti49", "electron_barrier_eV": -0.38, "hole_barrier_eV": 0.89, "interface_energy_J_per_m2": 0.7, "k_mesh": [4, 4, 1], "largest_force_eV_per_angstrom": 0.103, "relaxation_settled": true, "thickest_mixed_layer_angstrom": 2.3, "contact_atoms": 73, "contact_atoms_over_3.6_angstrom_from_the_semiconductors": 48, "structure_from_the_learned_potential": {"lattice_angstrom": [[4.154, 5.92, 0.0], [-8.308, 5.92, 0.0], [1.67, -3.09, 41.321]], "species": ["Ti", "Ti", "Ti", "Ti", "Ti", "Ti", "Ti", "Ti", "Si", "Si", "Si", "Si", "Si", "Si", "Si", "Si", "Ti", "Ti", "Ti", "Ti", "Ti", "Ti", "Ti", "Ti", "As", "As", "As", "As", "As", "As", "Ga", "Ga", "Ga", "As", "In", "In", "In", "As", "As", "Ga", "Ga", "Ga", "As", "As", "As", "As", "In", "As", "In", "As", "In", "Ga", "As", "Ga", "As", "Ga", "As", "As", "In", "As", "In", "As", "In", "Ga", "As", "Ga", "As", "Ga", "As", "As", "In", "As", "In", "As", "In", "Ga", "As", "Ga", "As", "Ga", "As", "As", "As", "In", "In", "In", "As", "Ga", "Ga", "As", "As", "As", "Ga", "In", "Ti", "As", "As", "In", "As", "In", "As", "As", "As", "Ti", "Ti", "Ti", "Ti", "Ti", "Ti", "Ti", "Ti", "Ti", "Si", "Si", "Si", "Si", "Ti", "Ti", "Ti", "Ti", "Ti", "Ti", "Ti", "Ti", "Ti", "Ti", "Ti", "Si", "Si", "Si", "Si", "Si", "Si", "Si", "Si", "Ti", "Ti", "Ti", "Ti", "Ti", "Ti", "Ti", "Ti", "Si", "Si", "Si", "Si", "Ti", "Ti", "Ti", "Ti"], "cartesian_positions_angstrom": [[-0.422, 8.681, -17.227], [0.598, 5.771, -17.193], [3.73, 5.784, -17.145], [-3.554, 8.705, -17.14], [-4.037, 5.799, -16.658], [-2.002, 4.275, -16.634], [0.06, 2.799, -16.624], [-6.175, 7.208, -16.55], [-2.075, 10.536, -16.226], [2.329, 3.904, -16.192], [1.903, 7.612, -16.108], [-1.728, 6.85, -16.1], [-3.9, 3.841, -15.055], [-0.177, 4.795, -15.0], [-4.246, 7.617, -14.831], [0.216, 1.009, -14.766], [-4.016, 10.313, -14.701], [-2.013, 8.753, -14.154], [2.158, 5.717, -14.12], [0.079, 7.241, -14.027], [-1.619, 2.856, -13.909], [-5.645, 5.75, -13.914], [-2.526, 5.757, -13.889], [1.749, 2.81, -13.89], [-4.05, 3.815, -12.729], [0.082, 4.361, -12.7], [-4.435, 9.534, -12.491], [-2.029, 7.418, -11.771], [2.148, 7.321, -11.744], [-6.424, 7.206, -11.719], [-4.23, 11.688, -11.343], [-4.164, 6.049, -11.394], [0.027, 6.186, -11.075], [-4.14, 4.605, -9.38], [-2.06, 2.992, -9.47], [-6.203, 8.781, -9.466], [-2.088, 8.923, -9.425], [0.053, 4.557, -9.262], [-4.196, 10.462, -9.22], [-4.149, 5.926, -7.246], [-4.168, 11.853, -7.203], [0.015, 5.941, -7.209], [-2.063, 7.297, -7.338], [2.078, 7.324, -7.341], [-6.24, 7.272, -7.307], [-4.154, 4.557, -5.193], [-2.077, 8.88, -5.193], [-4.154, 10.478, -5.193], [-6.231, 8.88, -5.193], [0.0, 4.557, -5.193], [-2.077, 2.96, -5.193], [-4.154, 5.92, -3.116], [-2.077, 7.283, -3.116], [-8.308, 5.92, -3.116], [-6.231, 7.283, -3.116], [0.0, 5.92, -3.116], [2.077, 7.283, -3.116], [-4.154, 4.557, -1.038], [-2.077, 8.88, -1.038], [-4.154, 10.478, -1.038], [-6.231, 8.88, -1.038], [0.0, 4.557, -1.038], [-2.077, 2.96, -1.038], [-4.154, 5.92, 1.038], [-2.077, 7.283, 1.038], [-8.308, 5.92, 1.038], [-6.231, 7.283, 1.038], [0.0, 5.92, 1.038], [2.077, 7.283, 1.038], [-4.154, 4.557, 3.116], [-2.077, 8.88, 3.116], [-4.154, 10.478, 3.116], [-6.231, 8.88, 3.116], [0.0, 4.557, 3.116], [-2.077, 2.96, 3.116], [-4.154, 5.92, 5.193], [-2.077, 7.283, 5.193], [-8.308, 5.92, 5.193], [-6.231, 7.283, 5.193], [0.0, 5.92, 5.193], [2.077, 7.283, 5.193], [-0.022, 4.52, 7.224], [-4.178, 10.381, 7.239], [-2.149, 3.012, 7.216], [-1.978, 8.938, 7.249], [-6.281, 8.853, 7.223], [-4.121, 4.695, 7.424], [-0.055, 5.943, 9.189], [-4.318, 11.709, 9.275], [-6.351, 7.087, 9.18], [-1.932, 7.499, 9.448], [2.058, 7.425, 9.435], [-4.05, 6.194, 9.547], [1.746, 2.761, 11.106], [1.821, 5.982, 11.37], [-0.244, 4.497, 11.396], [-4.509, 10.377, 11.578], [-0.575, 7.998, 11.752], [-4.103, 6.421, 12.095], [-2.683, 4.362, 12.884], [-2.152, 9.6, 13.567], [-6.935, 7.488, 13.565], [1.986, 6.791, 13.653], [-4.514, 8.537, 13.7], [1.721, 4.155, 13.729], [-0.296, 5.669, 13.824], [-2.424, 7.087, 13.934], [-4.062, 11.358, 14.07], [-5.154, 5.703, 14.38], [0.121, 8.536, 14.503], [-0.77, 2.697, 14.534], [-2.503, 4.791, 15.943], [-5.076, 9.933, 15.948], [-3.944, 7.238, 15.993], [0.29, 4.326, 16.016], [-0.934, 6.914, 16.049], [-6.637, 7.832, 16.099], [1.818, 6.423, 16.118], [-2.363, 9.358, 16.113], [-5.008, 5.645, 17.662], [-0.834, 2.707, 17.654], [0.169, 8.552, 17.66], [-3.966, 11.533, 17.629], [-2.429, 7.104, 18.169], [1.761, 4.161, 18.179], [-4.489, 8.602, 18.178], [-0.326, 5.626, 18.213], [-2.177, 9.653, 18.613], [1.99, 6.709, 18.616], [-2.648, 4.56, 18.554], [-6.796, 7.523, 18.609], [-4.262, 6.71, 19.983], [-0.088, 3.734, 20.0], [-0.573, 7.531, 19.982], [-4.709, 10.492, 19.992], [-6.558, 5.63, 20.399], [-2.408, 2.686, 20.392], [-4.481, 4.16, 20.386], [-0.326, 1.196, 20.397], [-2.916, 8.612, 20.923], [1.236, 5.657, 20.911], [-1.905, 5.612, 20.901], [-6.052, 8.579, 20.916], [-3.04, 4.051, 22.553], [-7.166, 6.984, 22.541], [-1.778, 10.193, 22.558], [2.362, 7.24, 22.53], [-4.435, 6.452, 22.554], [-0.277, 3.489, 22.594], [-0.373, 7.783, 22.544], [-4.532, 10.734, 22.594]]}, "structure_relaxed_in_r2scan": {"lattice_angstrom": [[4.154, 5.92, 0.0], [-8.308, 5.92, 0.0], [1.698, -3.072, 41.304]], "species": ["Ti", "Ti", "Ti", "Ti", "Ti", "Ti", "Ti", "Ti", "Si", "Si", "Si", "Si", "Si", "Si", "Si", "Si", "Ti", "Ti", "Ti", "Ti", "Ti", "Ti", "Ti", "Ti", "As", "As", "As", "As", "As", "As", "Ga", "Ga", "Ga", "As", "In", "In", "In", "As", "As", "Ga", "Ga", "Ga", "As", "As", "As", "As", "In", "As", "In", "As", "In", "Ga", "As", "Ga", "As", "Ga", "As", "As", "In", "As", "In", "As", "In", "Ga", "As", "Ga", "As", "Ga", "As", "As", "In", "As", "In", "As", "In", "Ga", "As", "Ga", "As", "Ga", "As", "As", "As", "In", "In", "In", "As", "Ga", "Ga", "As", "As", "As", "Ga", "In", "Ti", "As", "As", "In", "As", "In", "As", "As", "As", "Ti", "Ti", "Ti", "Ti", "Ti", "Ti", "Ti", "Ti", "Ti", "Si", "Si", "Si", "Si", "Ti", "Ti", "Ti", "Ti", "Ti", "Ti", "Ti", "Ti", "Ti", "Ti", "Ti", "Si", "Si", "Si", "Si", "Si", "Si", "Si", "Si", "Ti", "Ti", "Ti", "Ti", "Ti", "Ti", "Ti", "Ti", "Si", "Si", "Si", "Si", "Ti", "Ti", "Ti", "Ti"], "cartesian_positions_angstrom": [[-0.431, 8.67, -17.21], [0.569, 5.77, -17.195], [3.724, 5.743, -17.149], [-3.58, 8.72, -17.16], [-4.057, 5.792, -16.656], [-2.036, 4.262, -16.608], [0.036, 2.794, -16.609], [-6.194, 7.201, -16.537], [-2.087, 10.519, -16.215], [2.289, 3.905, -16.218], [1.886, 7.606, -16.122], [-1.753, 6.836, -16.114], [-3.953, 3.858, -15.03], [-0.212, 4.782, -14.988], [-4.237, 7.601, -14.83], [0.178, 0.981, -14.78], [-4.061, 10.278, -14.678], [-2.036, 8.733, -14.142], [2.124, 5.69, -14.161], [0.049, 7.242, -14.073], [-1.651, 2.844, -13.926], [-5.661, 5.74, -13.89], [-2.564, 5.742, -13.897], [1.699, 2.812, -13.945], [-4.056, 3.772, -12.693], [0.069, 4.334, -12.69], [-4.381, 9.564, -12.428], [-1.978, 7.409, -11.75], [2.181, 7.31, -11.687], [-6.369, 7.27, -11.687], [-4.178, 11.721, -11.327], [-4.133, 6.053, -11.462], [0.074, 6.147, -11.079], [-4.135, 4.632, -9.393], [-2.056, 3.004, -9.496], [-6.182, 8.8, -9.462], [-2.07, 8.929, -9.468], [0.065, 4.557, -9.225], [-4.172, 10.478, -9.198], [-4.138, 5.927, -7.272], [-4.157, 11.861, -7.205], [0.022, 5.954, -7.21], [-2.056, 7.315, -7.339], [2.088, 7.337, -7.336], [-6.228, 7.284, -7.291], [-4.154, 4.557, -5.193], [-2.077, 8.88, -5.193], [-4.154, 10.478, -5.193], [-6.231, 8.88, -5.193], [0.0, 4.557, -5.193], [-2.077, 2.96, -5.193], [-4.154, 5.92, -3.116], [-2.077, 7.283, -3.116], [-8.308, 5.92, -3.116], [-6.231, 7.283, -3.116], [0.0, 5.92, -3.116], [2.077, 7.283, -3.116], [-4.154, 4.557, -1.038], [-2.077, 8.88, -1.038], [-4.154, 10.478, -1.038], [-6.231, 8.88, -1.038], [0.0, 4.557, -1.038], [-2.077, 2.96, -1.038], [-4.154, 5.92, 1.038], [-2.077, 7.283, 1.038], [-8.308, 5.92, 1.038], [-6.231, 7.283, 1.038], [0.0, 5.92, 1.038], [2.077, 7.283, 1.038], [-4.154, 4.557, 3.116], [-2.077, 8.88, 3.116], [-4.154, 10.478, 3.116], [-6.231, 8.88, 3.116], [0.0, 4.557, 3.116], [-2.077, 2.96, 3.116], [-4.154, 5.92, 5.193], [-2.077, 7.283, 5.193], [-8.308, 5.92, 5.193], [-6.231, 7.283, 5.193], [0.0, 5.92, 5.193], [2.077, 7.283, 5.193], [-0.013, 4.502, 7.19], [-4.165, 10.39, 7.229], [-2.155, 3.001, 7.232], [-1.962, 8.932, 7.28], [-6.263, 8.839, 7.255], [-4.11, 4.709, 7.402], [-0.009, 5.886, 9.184], [-4.32, 11.732, 9.274], [-6.329, 7.082, 9.195], [-1.862, 7.471, 9.452], [2.063, 7.451, 9.45], [-4.012, 6.172, 9.612], [1.835, 2.759, 11.144], [1.831, 5.928, 11.323], [-0.251, 4.434, 11.356], [-4.457, 10.407, 11.553], [-0.509, 8.077, 11.724], [-4.158, 6.454, 12.124], [-2.7, 4.369, 12.912], [-2.169, 9.611, 13.578], [-6.968, 7.481, 13.565], [1.976, 6.803, 13.59], [-4.534, 8.529, 13.708], [1.676, 4.158, 13.762], [-0.29, 5.663, 13.773], [-2.426, 7.09, 13.921], [-4.092, 11.356, 14.061], [-5.176, 5.711, 14.4], [0.107, 8.51, 14.448], [-0.803, 2.658, 14.59], [-2.52, 4.802, 15.948], [-5.089, 9.952, 15.939], [-3.953, 7.239, 15.986], [0.245, 4.345, 16.006], [-0.933, 6.908, 16.021], [-6.625, 7.857, 16.076], [1.788, 6.414, 16.086], [-2.39, 9.346, 16.107], [-5.016, 5.664, 17.667], [-0.827, 2.717, 17.662], [0.165, 8.556, 17.64], [-3.97, 11.55, 17.607], [-2.43, 7.122, 18.147], [1.757, 4.176, 18.162], [-4.489, 8.62, 18.165], [-0.331, 5.638, 18.198], [-2.176, 9.665, 18.603], [1.985, 6.719, 18.591], [-2.662, 4.57, 18.541], [-6.79, 7.534, 18.596], [-4.264, 6.722, 19.976], [-0.085, 3.749, 19.996], [-0.579, 7.544, 19.978], [-4.711, 10.508, 19.975], [-6.563, 5.639, 20.399], [-2.409, 2.694, 20.382], [-4.484, 4.17, 20.385], [-0.328, 1.208, 20.372], [-2.92, 8.625, 20.906], [1.238, 5.677, 20.878], [-1.912, 5.614, 20.863], [-6.052, 8.59, 20.893], [-3.032, 4.072, 22.538], [-7.183, 7.011, 22.53], [-1.783, 10.19, 22.551], [2.375, 7.24, 22.519], [-4.46, 6.453, 22.535], [-0.283, 3.49, 22.566], [-0.347, 7.801, 22.538], [-4.516, 10.754, 22.566]]}}], "notes_on_the_results": {"notes": ["in cell 1 the two interfaces together are rich in the semiconductor's anions, as the search could choose among a face's endings and add atoms; a real contact with fewer to draw on could have another barrier", "at electron barriers under 0.17 eV the Fermi level is inside r²SCAN's own conduction band, whose electrons may hold the barrier up", "in its cell the two crystals have mixed, so the interface isn't abrupt: the barrier there is that of the mixed layer found, and not of the contact's own crystal and face, and the interface energy includes the heat of that reaction, as far as this thin cell and short search let it go", "the search could add or remove atoms at the chemical potentials given, as if from a reservoir, and the interface energy includes what that gained; had the two crystals been their only source, with pure elements left over or the alloy's proportions shifted, the same cells would give 1.57 J/m², or less if those elements reacted in turn", "the calculated gap is 0.2 to 0.4 eV narrower than the measured one"]}, "run_times": ["structure search with the learned potential PET-MAD (151 atoms): 832 s on 16 vCPUs (AMD EPYC).", "r²SCAN relaxation in our DFT code (151 atoms): 186 s on 16 vCPUs (AMD EPYC).", "r²SCAN single point in our DFT code (151 atoms): 633 s on 60 vCPUs (Intel Xeon)."]}